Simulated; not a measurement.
{"formula": "LaFeO3", "space_group": "Imma", "property": "refractive index and optical absorption", "method": {"name": "r²SCAN+U by independent particles, moved to HSE06's gap, without excitons, local fields, phonons or spin–orbit coupling", "program": "dft", "known_error": "We have no test on magnets, and in our tests on 54 other crystals with direct gaps over 1.2 eV, it missed the refractive index measured below the gap by 3% on average."}, "notes": ["In a magnet one shift for all transitions is crude, and those within an ion's own shell, which colour many such crystals, are missing. r²SCAN+U misplaces the f levels of La, so the transitions from or to them are unreliable.", "The onsets share the error of HSE06's gap. In our tests on 44 magnetic insulators of 3d metals, HSE06 missed the measured gap, mostly an edge of absorption, by 0.7 eV on average, and was usually too wide.", "Coordinates of k are in the reciprocal axes of the conventional cell.", "The remaining notes are on the crystal's structure and ground state.", "In our tests on oxides, the gap in r²SCAN with a U missed measured ones by 0.5 eV on average, and was about as often too wide as too narrow.", "r²SCAN+U can choose the wrong magnetic order, or give one to a crystal that really has none."], "structure": {"cell": {"a": 5.538, "b": 7.853, "c": 5.597}, "sites": [["La", "4e", 0, 0.25, 0.4915], ["Fe", "4a", 0, 0, 0], ["O", "4e", 0, 0.25, 0.9167], ["O", "8g", 0.25, 0.0458, 0.25]], "relaxed_in": "r²SCAN+U (U = 2.5 eV on Fe)", "starting_structure": "a calculated one from the Open Quantum Materials Database"}, "values": {"refractive_index_at_long_wavelengths": 2.24, "electronic_permittivity": 5.03, "refractive_index_at_589_nm": 2.32, "refractive_index_at_589_nm_by_polarisation": {"along a": 2.31, "along b": 2.3, "along c": 2.36}, "birefringence_at_long_wavelengths": 0.055, "birefringence_at_589_nm": 0.058, "abbe_number": 20, "onset_of_direct_absorption_at_1_per_μm_eV": 3.73, "onset_above_band_gap_eV": 0.05, "onset_of_direct_absorption_at_10_per_μm_eV": 4.0, "direct_absorption_at_589_nm_per_μm": 0, "efficiency_of_an_ideal_solar_cell_0.5_μm_thick_by_direct_absorption_percent": 0.5}, "ground_state": {"method": "r²SCAN+U", "program": "dft", "energy_above_hull_meV_per_atom": 0, "magnetic_order": "antiferromagnetic"}, "notes_on_the_results": {"notes": ["Every transition is moved up by 0.97 eV, which makes the least direct gap 3.68 eV, as in HSE06. That is also its band gap.", "The transition across r²SCAN+U's least direct gap, at the zone-boundary point k = (0, 0.5, 0.5), is weak: its Kane energy 2|p|²/m is 0.17 eV, as a mean over polarisations (0.00 along a, 0.09 along b and 0.43 along c). The first transition at that point whose mean Kane energy is 1 eV or more lies 1.18 eV higher.", "Some polarisation reaches 1 per μm at 3.70 eV, and at 3.80 eV all of them do, a spread of 0.10 eV. By axis, it is first reached at 3.73 eV along a, 3.80 eV along b and 3.70 eV along c.", "Up to 11 eV, the mean ε₂, smoothed by 0.1 eV, has peaks of 2.0 at 4.2 eV, 8.3 at 5.2 eV and 6.2 at 9.9 eV."]}, "run_times": {"this_property": ["HSE06 single point with band energies (10 atoms, 4×4×4 k-mesh, bands at 5 k-points, spin-polarised): 24 s on 16 vCPUs (AMD EPYC).", "r²SCAN+U single point with independent-particle optics (10 atoms, 300 k-points, 150-point k-mesh for the optics, 107 bands, k·p interpolation between the k-points, spin-polarised): 39 s on 16 vCPUs (AMD EPYC).", "r²SCAN+U single point with independent-particle optics (10 atoms, 300 k-points, 1 k-point for the optics, 50 empty bands, spin-polarised): 23 s on 16 vCPUs (AMD EPYC).", "Together these used 23 vCPU-minutes."]}}